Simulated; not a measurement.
{"formula": "Rb2Mg5As4", "space_group": "Cmcm", "property": "point defect", "of": {"defect": "Ba on Rb's site"}, "method": {"name": "r²SCAN+rVV10 supercell at one k-point, searched from several starting structures in PBEsol, corrected for its size, and set against HSE06's band edges", "program": "VASP 6.6.1, with our DFT code for the band edges and the permittivity, and pydefect 0.10.1 for the correction"}, "notes": ["Charges from +1 to −3 were calculated, in a supercell of 66 atoms whose images lie 12.2 Å apart. There, at one mean-value k-point, away from Γ, VASP relaxed 18 defect structures with PBEsol, and then, with r²SCAN+rVV10, the best at each charge that the defect held. A relaxation stops, often at its first step in the second functional, once it is predicted to gain under 4 meV more in the first or 8 meV in the second, and that gain is counted. One that runs out of steps may have up to 50 meV left. The size correction (after Kumagai and Oba) uses a static permittivity of 11.1 to 12.8 by axis.", "Only the nearest neighbours are listed, so longer bonds may be left out.", "The remaining notes are on the crystal's structure and ground state.", "The gap in r²SCAN+rVV10 is typically 20 to 30% too narrow, by our tests."], "caution": "Some of these results are doubtful; see the notes after them.", "values": {"host_band_gap_eV": 2.1, "stable_charges": [1, 0], "transition_levels": [{"charges": "+1/0", "above_valence_band_eV": 2.09, "below_conduction_band_eV": 0.02, "kind": "shallow donor"}], "formation_energy_with_fermi_level_at_valence_band_top_eV": {"+1": -0.92, "0": 1.16}, "formation_energy_with_fermi_level_in_mid_gap_eV": 0.13, "growth_for_these_energies": {"favours_the_defect": "most", "chemical_potentials_from_elements_at_0_K_eV": {"Ba": -1.87, "Rb": -0.66}, "in_equilibrium_with": ["elemental Mg", "solid BaMg₂As₂ from the Materials Project"]}}, "structure": {"cell": {"a": 12.218, "b": 7.332, "c": 12.309}, "sites": [["Rb", "8e", 0.2123, 0, 0], ["Mg", "4c", 0, 0.0061, 0.25], ["Mg", "8f", 0, 0.3588, 0.6093], ["Mg", "8g", 0.1441, 0.3741, 0.25], ["As", "8f", 0, 0.2726, 0.0964], ["As", "8g", 0.1567, 0.7452, 0.25]], "relaxed_in": "r²SCAN+rVV10", "starting_structure": "a guess, made by putting other elements into another crystal's structure, and relaxing or resizing it with learned potentials"}, "ground_state": {"method": "r²SCAN+rVV10", "program": "our DFT code", "energy_above_hull_meV_per_atom": 0, "magnetic_order": "none"}, "notes_on_the_results": {"notes": ["Aligned by the mean electrostatic potential, HSE06's valence-band top lies 0.23 eV below r²SCAN+rVV10's, and its conduction-band bottom 0.08 eV below r²SCAN+rVV10's, whose gap is 1.95 eV with the supercell's settings. Unless it is said below, a deep level stays put while those edges move, so its depth changes by that edge's shift.", "The level (+1/0) is shallow: no deeper state of its electron was found by a search that began in PBEsol, and a hydrogen-like model with a calculated band mass of 0.16 free-electron masses binds it by roughly 0.016 eV.", "At a charge of +1, it has 8 As at 3.36 to 4.09 Å, 10 Mg at 3.72 to 4.21 Å and 2 Rb at 3.88 Å, where Rb had 8 As at 3.48 to 4.07 Å, 10 Mg at 3.66 to 4.21 Å and 2 Rb at 3.78 Å.", "At a charge of −1 the extra electrons spread widely from each of the search's usual starting structures that settled in PBEsol, whose conduction band lies too low. So four distorted starting structures were relaxed again at a k-point where that band lies 0.18 eV higher. None gave a settled structure with those electrons localised in the gap. A DX centre isn't ruled out.", "With the Fermi level at the valence-band top, the formation energy is 4.12 eV at a charge of −1 and 7.09 eV at −2. By these runs those charges are never stable, and in a larger cell the defect may not keep them.", "With the Fermi level less than 0.92 eV above the valence-band top its energy is below zero, so it would form until it had pushed the Fermi level back."], "on_the_method": {"known_error": "Twenty donors' levels were 0.15 eV from measured ones on average, but the seven deeper than 0.1 eV were 0.4 off and the worst 1.4; formation energies were 0.5 eV off for Schottky and Frenkel pairs, nearly all in halides, and a like calculation of neutral oxygen vacancies was 0.8 eV off."}}, "run_times": {"this_property": ["Our DFT code, r²SCAN single point (22 atoms, 16 k-points): 16 s on 4 vCPUs (Intel Xeon).", "Our DFT code, r²SCAN single point (22 atoms, 81 k-points): 9 s on 16 vCPUs (AMD EPYC).", "Our DFT code, r²SCAN single point with band energies, 2 runs (22 atoms, 16 k-points): 6 s (bands at 17 k-points) and 18 s (bands at 43 k-points) on 16 vCPUs.", "Our DFT code, r²SCAN single point with band energies, 2 runs (22 atoms): 28 s (16 k-points, bands at 8 k-points) and 37 s (32 k-points, bands at 4 k-points) on 4 vCPUs (Intel Xeon).", "Our DFT code, HSE06 single point with band energies (22 atoms, 24 k-points, bands at 1 k-point): 1.9 min on 32 vCPUs (Intel Xeon).", "Our DFT code, r²SCAN DFPT Γ-point phonons, permittivity and Born charges with their ground state (22 atoms, 32 k-points, further k-points of its own for the field's response): 2.5 min on 16 vCPUs (AMD EPYC).", "pydefect, finite-size charge corrections, 20 runs: 2 to 3 s each on 4 vCPUs (AMD EPYC), summing to 44 s.", "Its runs, timed or not, include those on the perfect crystal, and any on an element, but not those behind its hull of competing phases."]}}